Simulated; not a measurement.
{"formula": "KV(SO4)2", "space_group": "C2/m", "property": "orbital make-up of the electronic states", "method": {"name": "r²SCAN+U (U = 1 eV on V), with Löwdin's projections of the states", "program": "our DFT code", "known_error": "In our tests on eleven compounds of Cr to Ni, VASP's U, which acts on other orbitals than our DFT code's, gave the d states 1 to 9 points more of the valence edge, in one made the lowest empty state another band's, and moved the d states' centre up by up to 0.4 eV and the anion's p down by up to 0.6 in the five where those were compared, while another choice of orbitals often changes a share by 10 to 60% of itself."}, "notes": ["Our DFT code projects the states on free atoms' orbitals, made orthogonal by Löwdin's method, and our own script averages over energy, so counts and shares are approximate.", "A shell's centre is the mean energy of the middle 80% of its filled states, over all its element's atoms, and its marks are the means around their 10% and 90% points. Its count includes its share of the bonds, so a formally empty shell has one too.", "What a shell has below the lowest energy that is counted, as in the 2s bands of N, O and F, is left out, so its count can be short.", "Energies are from the valence-band top, and states are counted down to −12 eV, or −17 for K 3p. A shell may have gaps between its marks, so its centre is a mean and needn't be a level. Weight in a distant band can pull a mark far out, and the centre too.", "The U lowers the filled states of the shell that it acts on and raises the empty ones, so these figures depend on its size.", "The shares of the highest filled and the lowest empty state are means over any states that are degenerate with them. Those within 0.3 eV can differ, since a flatter band nearby can outweigh that state.", "The rest of the states lies in shells that aren't named, such as most elements' outer s, or in no orbital, as between the atoms. Most metals' empty p shells aren't projected on, so their neighbours' counts and shares take in part of that weight.", "The remaining notes are on the crystal's structure and ground state.", "In our tests on oxides, the gap in r²SCAN with a U missed measured ones by 0.5 eV on average, and was about as often too wide as too narrow.", "r²SCAN+U can choose the wrong magnetic order, or give one to a crystal that really has none."], "caution": "The crystal's structure or ground state is in some doubt; see the notes after the results.", "values": {"filled_shells": {"K 3p": {"electrons_per_atom": 6.0, "centre_eV": -12.03, "lower_mark_eV": -12.1, "upper_mark_eV": -12.0}, "V 3d": {"electrons_per_atom": 3.0, "centre_eV": -2.3, "lower_mark_eV": -7.7, "upper_mark_eV": -0.1}, "S 3p": {"electrons_per_atom": 1.2, "centre_eV": -7.55, "lower_mark_eV": -8.5, "upper_mark_eV": -4.7}, "O 2p": {"electrons_per_atom": 4.9, "centre_eV": -4.28, "lower_mark_eV": -8.4, "upper_mark_eV": -1.9}}, "shares_within_0.3_eV_of_the_valence_band_top_percent": {"V 3d": 68, "O 2p": 30, "S 3p": 1, "the rest": 2}, "shares_within_0.3_eV_of_the_conduction_band_bottom_percent": {"V 3d": 85, "O 2p": 12, "S 3p": 1, "the rest": 2}, "shares_of_the_highest_filled_state_percent": {"V 3d": 64, "O 2p": 34, "the rest": 1}, "shares_of_the_lowest_empty_state_percent": {"V 3d": 86, "O 2p": 10, "S 3p": 2, "the rest": 2}}, "structure": {"cell": {"a": 8.212, "b": 5.167, "c": 7.846, "beta": 94.23}, "sites": [["K", "2a", 0, 0, 0], ["V", "2c", 0, 0, 0.5], ["S", "4i", 0.3711, 0, 0.7011], ["O", "4i", 0.2421, 0, 0.5611], ["O", "4i", 0.3128, 0, 0.8705], ["O", "8j", 0.0225, 0.2673, 0.3186]], "relaxed_in": "r²SCAN+U (U = 1 eV on V)", "starting_structure": "a calculated one from the Materials Cloud three-dimensional crystals database, as copied in the data set Massive Atomic Diversity"}, "ground_state": {"method": "r²SCAN+U", "program": "our DFT code", "energy_above_hull_meV_per_atom": 0, "magnetic_order": "antiferromagnetic", "kind_of_order_is_decided_in_this_method": false}, "notes_on_the_results": {"notes": ["The highest energy at which K 3p holds most of the states is −11.99 eV, and the next band begins 0.70 eV above that.", "The remaining notes are on the crystal's structure and ground state.", "The magnetic order is undecided, since the lowest states are too close to rank with confidence.", "The gap depends on the order: in r²SCAN+U and on the same k-points, another state, with a net moment of 2.0 μB per formula unit, has a gap that is 0.38 eV narrower.", "The electrons with a U may settle in several states, and this is the lowest that a search found in this cell."]}, "run_times": {"this_property": ["Our DFT code, r²SCAN+U single point with density of states (24 atoms, 96 k-points, 588-point k-mesh for the density of states, spin-polarised): 1.7 min on 16 vCPUs (AMD EPYC)."]}}